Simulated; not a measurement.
{"formula": "BaSr3Np2N6", "space_group": "C2/m", "property": "electric field gradients and quadrupole couplings", "method": {"name": "r²SCAN", "program": "dft", "known_error": "In our tests on 74 crystals, none a known magnet or with a U, 83 quadrupole couplings lay typically 10% from the measured ones, but small ones can be far off, and in four salts with nearly degenerate d orbitals Fe's Mössbauer splittings were mostly 1.6 to 3 times too large."}, "notes": ["The gradients are for atoms at rest. Vzz is the tensor's principal value of largest size. A coupling is the size of eQVzz/h, for the isotope's tabulated quadrupole moment Q (Stone, IAEA, INDC(NDS)-0833, 2021). A site's number counts its element's sites in the structure's order.", "Spin–orbit coupling is left out, which can move the gradients at and beside Np. In our tests it moved some heavy elements' by next to nothing, and Bi's in Bi₂Se₃ by over half.", "The gradients are those of the magnetic state, whose order, uneven filling of the orbitals or slight distortion can give a site a gradient or an asymmetry that the structure's symmetry forbids. Where it makes a site's atoms differ, the largest is given. An NQR line leaves out the hyperfine field of that order, which would split it.", "The remaining notes are on the crystal's structure and ground state.", "A partly filled 5f shell has several states in r²SCAN, and a calculation can end in one that is up to 0.1 eV per atom above the lowest, with another gap and another ranking of the magnetic orders.", "The ground state's moments on neptunium are the spins alone, without the orbital moments that spin–orbit coupling brings. The real moments on neptunium, and their order, may be quite different, or they may vanish.", "r²SCAN puts the filled 5f levels of neptunium too high and the empty ones too low, so the real gap may be much wider than r²SCAN's.", "The ground state's two gaps alone don't show whether spin–orbit coupling has inverted the bands.", "With spin–orbit coupling a gap in r²SCAN is usually too narrow, unless the bands are inverted, so it needn't be nearer the real one than the gap without.", "r²SCAN can choose the wrong magnetic order, or give one to a crystal that really has none."], "caution": "Some of these results are doubtful; see the notes after them.", "values": {"sites": {"Ba": {"Vzz_1e21_V_per_m2": -33.9, "asymmetry": 0.31, "isotope": "137Ba", "quadrupole_coupling_size_MHz": 194, "highest_NQR_line_MHz": 98.3}, "Sr1": {"Vzz_1e21_V_per_m2": 15.9, "asymmetry": 0.13, "isotope": "87Sr", "quadrupole_coupling_size_MHz": 117, "highest_NQR_line_MHz": 19.5}, "Sr2": {"Vzz_1e21_V_per_m2": -4.79, "asymmetry": 0.46, "isotope": "87Sr", "quadrupole_coupling_size_MHz": 35.3, "highest_NQR_line_MHz": 5.78}, "Np": {"Vzz_1e21_V_per_m2": null}, "N1": {"Vzz_1e21_V_per_m2": -2.51, "asymmetry": 0.34, "Vzz_axis": "towards a neighbouring Sr", "isotope": "14N", "quadrupole_coupling_size_MHz": 1.24, "highest_NQR_line_MHz": 1.03}, "N2": {"Vzz_1e21_V_per_m2": -0.48, "asymmetry": 0.71, "Vzz_axis": "towards a neighbouring Np", "isotope": "14N", "quadrupole_coupling_size_MHz": 0.237, "highest_NQR_line_MHz": 0.219}, "N3": {"Vzz_1e21_V_per_m2": 1.04, "asymmetry": 0.96, "Vzz_axis": "along a (towards a neighbouring Np)", "isotope": "14N", "quadrupole_coupling_size_MHz": 0.512, "highest_NQR_line_MHz": 0.507}}}, "structure": {"cell": {"a": 15.796, "b": 3.72, "c": 7.459, "beta": 102.51}, "sites": [["Ba", "2a", 0, 0, 0], ["Sr", "2c", 0, 0, 0.5], ["Sr", "4i", 0.3302, 0, 0.1585], ["Np", "4i", 0.3269, 0, 0.6645], ["N", "4i", 0.1735, 0, 0.1304], ["N", "4i", 0.1912, 0, 0.5912], ["N", "4i", 0.4581, 0, 0.7092]], "relaxed_in": "r²SCAN", "starting_structure": "a calculated one from the Alexandria database"}, "ground_state": {"method": "r²SCAN", "program": "dft", "energy_above_hull_meV_per_atom": 47, "magnetic_order": "antiferromagnetic"}, "notes_on_the_results": {"notes": ["In 10²¹ V/m², Vzz comes out as +17.2 (asymmetry 0.90) at Np. That isn't given as a value, since the f shell may be partly filled, and this calculation can't be relied on for which of its orbitals are filled.", "By Löwdin's projections, N1's p orbital along the axis of Vzz holds 1.43 electrons, and the two across it 1.34 each on average; N2's p orbital along the axis of Vzz holds 1.31 electrons, and the two across it 1.34 each on average; N3's p orbital along the axis of Vzz holds 1.27 electrons, and the two across it 1.37 each on average. These counts move charge from anions to cations, so they compare only between sites with like neighbours, and to about 0.03 electron. In our tests an imbalance of under 0.2 electron followed the gradient poorly.", "Where the asymmetry is near 1, Vzz's sign and axis say little."]}, "run_times": {"this_property": ["r²SCAN single point with electric field gradients (12 atoms, 200 k-points, spin-polarised): 1.7 min on 16 vCPUs (Intel Xeon).", "r²SCAN single point (12 atoms, 200 k-points, spin-polarised): 2.5 min on 16 vCPUs (Intel Xeon).", "Together these used 68 vCPU-minutes."]}}